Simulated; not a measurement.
{"formula": "Hf4Al3", "space_group": "P6/mmm", "property": "optical response and colour of a metal", "method": {"name": "r²SCAN", "program": "dft", "known_error": "In our tests on 21 metals, its reflectance near 633 nm missed the measured one by 4 percentage points in the median, but by 19 to 28 in copper, TiN and AuAl₂, and in an earlier test by 38 in VN."}, "notes": ["The spectrum is that of independent particles, without local fields or spin–orbit coupling. The free electrons' damping isn't calculated, but taken as 0.1 eV. The transitions between bands are smeared by 0.1 eV, and their lifetimes, which would smooth peaks and dips, are left out.", "A reflectance is a flat surface's at normal incidence, and the colour is that of its mirror reflection in daylight. They and ε are means over polarisations. The film is free-standing and has that mean ε, and the sunlight is AM1.5G. The sphere is far smaller than the wavelength, and a value for a range is a mean over photon energy.", "The lowest plasmon is taken as the first energy at which ε₁ rises through zero with an ε₂ under 2, or under 5 if that zero is sharp. The strongest peak of energy loss can lie far higher. Over 8 eV ε₁ often grazes zero, so the plasmon can be many eV wide, and another zero could have counted. Its energy hasn't been tested against measurement."], "values": {"unscreened_plasma_energy_of_free_electrons_eV": 3.5, "least_unscreened_plasma_energy_over_polarisations_eV": 2.71, "polarisation_of_plasmon_and_onset": "along c", "lowest_plasmon_eV": 16.1, "interband_onset_eV": null, "reflectance_percent": {"450 nm": 57, "550 nm": 61, "633 nm": 63, "650 nm": 63}, "permittivity_at_633_nm": {"ε1": -4.7, "ε2": 30}, "interband_ε2": {"0.5 eV": 34, "0.75 eV": 50, "1 eV": 51, "1.25 eV": 39, "1.5 eV": 33, "2 eV": 29, "3 eV": 13, "5 eV": 8.8}, "plasmonic_quality_−ε1/ε2_at_633_nm": 0.16, "colour_CIELAB": {"L*": 83, "a*": 0, "b*": 3, "C*": 3}, "sunlight_absorbed_by_an_opaque_piece_percent": 38, "daylight_through_a_10_nm_film_percent": 18, "width_of_hyperbolic_range_eV": 0.0, "absorption_of_a_small_sphere_in_water_um2_per_um3": {"400 to 700 nm": 14, "700 to 1350 nm": 3.8}, "mean_interband_ε2_from_800_to_2500_nm": 44}, "structure": {"cell": {"a": 5.339, "c": 5.405}, "sites": [["Hf", "2c", "1/3", "2/3", 0], ["Hf", "2e", 0, 0, 0.2401], ["Al", "3g", 0.5, 0, 0.5]], "relaxed_in": "r²SCAN", "starting_structure": "a calculated one from the Materials Project"}, "ground_state": {"method": "r²SCAN", "program": "dft", "energy_above_hull_meV_per_atom": 0, "magnetic_order": "none"}, "notes_on_the_results": {"notes": ["The free electrons' plasma energy is 3.50 eV (2.7 across c and 4.7 along c). The plasmon is given for light polarised along c, where the crystal conducts best. That polarisation's ε₁ first rises through zero at 0.70 eV, but with an ε₂ of 29 that is too damped to count as a plasmon. The lowest zero that is sharp, or has little loss, is the plasmon at 16.10 eV.", "Up to 8 eV, the mean ε₂ of the transitions between bands has local peaks of 62 at 0.9 eV and 11 at 5.7 eV. For light polarised along c, the ε₂ of the transitions between bands is already over 1 at 0.3 eV, the lowest energy that is looked at, so no onset is given. A clear window, in which it stays under 1 just above the plasmon, is looked for only where the plasmon lies under 5 eV.", "The absorption of a small sphere of it in water has no strong, clear peak between 0.5 and 5 eV, but rises to 47 μm² per μm³ by 5 eV. The sphere's plasmon needs ε₁ near −3.5 and a small ε₂.", "From 4.24 eV to 4.92 eV, ε₁ is negative for one polarisation and positive for another, and that is the widest of several such stretches. But to count as hyperbolic it has to be larger in size than ε₂ in both, and no such range is 0.05 eV wide. Within that stretch it comes nearest at 4.64 eV, where ε is 1.3 + 7.3i across c and −1.5 + 10i along c."]}, "run_times": {"this_property": ["r²SCAN single point with independent-particle optics (7 atoms, 8×8×8 k-mesh, 60 empty bands): 6.3 min on 4 vCPUs (AMD EPYC)."]}}